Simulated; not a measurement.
{"formula": "ZnCr2O4", "space_group": "Fd-3m", "property": "the optical frequencies, with the atoms that move in each", "method": {"name": "lattice dynamics at Γ, starting from the crystal as relaxed in rev-vdW-DF2", "program": "VASP 6.6.1", "run_in": "rev-vdW-DF2", "as_run": ["VASP calculated the vibrations at Γ from displacements in rev-vdW-DF2, for the relaxed crystal, in its magnetic order and averaged over that order's domains."], "in_general": "The harmonic frequencies at the zone centre of the primitive cell are calculated in the ground state's own method and magnetic order, for a metal or an insulator. They leave out the longitudinal shift, anharmonicity and the rest of the zone, so they can't show that a crystal is stable. Against 15 or more crystals' measurements, r²SCAN's and HSE06's highest frequency was typically 2 or 3% off, more if soft. Our DFT code gives the force constants, or VASP the forces on displaced atoms, from which our own scripts take them. The scripts impose the crystal's symmetry and the acoustic sum rule, and find the modes."}, "notes": ["VASP calculated the vibrations at Γ from displacements in rev-vdW-DF2, for the relaxed crystal, in its magnetic order and averaged over that order's domains."], "values": {"lowest_optical_vibration_at_Γ_in_cm⁻¹": 166, "highest_vibration_at_Γ_without_the_longitudinal_shift_in_cm⁻¹": 657}, "structure": {"origin_choice": 2, "cell": {"a": 8.329}, "sites": [["Zn", "8a", 0.125, 0.125, 0.125], ["Cr", "16d", 0.5, 0.5, 0.5], ["O", "32e", 0.2613, 0.2613, 0.2613]], "relaxed_in": "rev-vdW-DF2", "starting_structure": "a measured one from the Crystallography Open Database"}, "notes_on_the_results": {"notes": ["Optical vibrations at Γ in cm⁻¹, each with the element that has the largest share of its kinetic energy: 166 (×3, 51% Zn), 178 (×3, 95% Zn), 200 (×3, 78% Cr), 281 (×2, 96% Cr), 333 (×3, 66% Cr), 396 (90% Cr), 419 (×3, 100% O), 436 (×2, 100% O), 444 (×3, 78% O), 466 (×2, 96% O), 476 (×3, 65% O), 488 (×3, 97% O), 577 (×3, 98% O), 593 (×3, 78% O), 636 (90% O), 657 (100% O). In a polar crystal these are the transverse frequencies.", "Each element's frequency in cm⁻¹, if one of its atoms moved in every primitive cell, all in step, with the other atoms held, as a root mean square over sites and directions: Zn 203, Cr 326 and O 485. The root mean square of all the frequencies at Γ, with the three acoustic ones as zero, is 413 cm⁻¹."]}, "run_times": {"this_calculation": ["VASP, rev-vdW-DF2 forces in one displaced cell for Γ phonons, 11 runs (28 atoms, 64 k-points, spin-polarised): 13 to 23 min each on 16 vCPUs, summing to 3.3 h."]}}